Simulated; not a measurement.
{"material": "amorphous SiO₂/largely crystalline HfO₂ with an oxide layer of 75% Li and 25% Na", "family": "dipole layers between amorphous silica and largely crystalline hafnia", "design": {"dopant": "Li", "codopant": "Na", "share": 25}, "added_cations_1e14_per_cm2": {"Li": 5.44, "Na": 1.81}, "method": "Learned potentials made this structure. NEP89 quenched the two films, and PET-MAD relaxed them, and then, with every mass set to 25 u, melted the middle of the stack at 5000 K, held it at 3200 K for 4.5 ps, cooled it to 1400 K in 9 ps and then to 100 K, and relaxed it. r²SCAN at 500 eV (PAW, Γ point, dipole correction) then relaxed it for up to 12 steps, towards 0.12 eV/Å. Atoms tagged 0 stayed where the potentials put them, and those tagged 2 moved as one body. The undoped stacks' and crystalline oxides' values were calculated beforehand in the DFT code, with the same PAW files. A threshold shift is the vacuum step of a blank, which is the same stack with a layer of HfO₂, less this stack's.", "check_against_measurements": "This method missed its check: for six elements, differences between mean shifts were 0.32 V off, where 0.25 was allowed and predicting no change gives 0.44. That supports a large change's direction, and not its size. The other quantities are unchecked. No measured shift was compared for Li. No measured shift was compared for Na.", "limits": "There is no silicon channel, gate metal or fixed charge, and the layer was put at the interface by hand. The potentials have no explicit long-range electrostatics. PET-MAD's energies favour large dipoles more than r²SCAN's do, so it probably exaggerates differences between layers. The slab's free faces can set its gap. The melt's height is fixed by an assumed volume for each oxide, which the added thickness mostly repeats.", "note": "This is one small glass. Its step scatters from glass to glass by 0.6 to 1.2 V, depending on the layer, so only the mean of many is a prediction. A state's shares are as the DFT code divides it among the atoms, and another division would give other shares.", "zero_of_the_shifts": "The blank only adds HfO₂ to HfO₂, which should shift nothing, yet its vacuum step lies 0.26 ± 0.05 V from that of the stack with no layer, for an unknown cause. So the zero of these shifts is unsure by about that much, and those from the blank were mostly more negative than the measured ones.", "threshold_shift_of_all_cells_V": {"mean": -1.028, "standard_error": 0.078, "cells": 127, "mean_from_the_stack_with_no_layer": -0.762}, "r2SCAN": {"vacuum_step_hafnia_less_silica_eV": -1.5, "slab_gap_eV": 3.694, "highest_filled_state_shares": {"O": 0.93, "Si": 0.05, "Hf": 0.0, "Li": 0.02, "Na": 0.0}, "lowest_empty_state_shares": {"O": 0.41, "Si": 0.0, "Hf": 0.59, "Li": 0.01, "Na": 0.0}, "threshold_shift_V": -0.424, "largest_force_left_eV_per_angstrom": 0.089, "dopants": {"Li": {"effective_coordination_number": 2.56, "oxygen_bond_angstrom": 1.91, "share_of_its_oxygens_on_Si": 0.79, "share_of_its_oxygens_on_Hf": 0.43}, "Na": {"effective_coordination_number": 3.26, "oxygen_bond_angstrom": 2.307, "share_of_its_oxygens_on_Si": 1.0, "share_of_its_oxygens_on_Hf": 0.29}}, "Si_O_Si_bridges": 41, "oxygens_on_one_Si": 14, "O_O_bonds": 0}, "structure_from_the_learned_potentials": {"cell_angstrom": [10.5, 10.5, 28.0], "elements": "O O O O O Si O Si O O O O Si O Si O Si O Si O O O O Si O Si Si Si O Si O O O Si O Si Si O Si Si O O Si O O Si O Si O O O O O O O Si Si O O O O Si O O O O O O Si O O Si O O O O Hf O Hf Hf Hf Hf O O O O O O O Hf O O O O O O Hf O Hf Hf O O O O O O Hf O O O O Hf O Hf O O O Hf O Hf O O O O Hf O O O O O Hf Hf Hf O O Hf Hf O O Hf O Hf Hf Hf Li Li O O Li Li Na O Li Li O Na", "tags": "111010001010100110011111111010010001111111010010001100111010000001000010112111222221212221211121221211112122112121212222221122122212111112112112111111111111", "positions_angstrom": [[4.912, 1.308, 10.708], [2.257, 7.761, 10.087], [5.7, 9.309, 14.458], [7.817, 4.798, 8.162], [0.241, 4.125, 12.152], [1.522, 1.25, 6.411], [5.402, 3.393, 7.905], [4.64, 0.647, 6.542], [4.974, 1.521, 13.386], [2.52, 8.545, 5.591], [3.945, 4.639, 9.908], [1.077, 5.396, 6.892], [4.783, 0.074, 9.639], [9.558, 6.74, 8.123], [8.636, 4.002, 7.006], [9.553, 1.097, 9.696], [1.0, 8.01, 11.111], [3.071, 0.876, 6.297], [10.462, 2.067, 8.764], [1.467, 8.06, 12.657], [0.015, 6.717, 11.108], [7.616, 6.853, 9.786], [7.179, 3.226, 16.832], [9.818, 5.343, 11.618], [0.574, 1.425, 11.827], [1.03, 6.379, 15.522], [3.866, 5.489, 15.469], [1.106, 8.886, 6.308], [8.658, 5.605, 12.72], [4.436, 5.568, 5.91], [0.708, 10.421, 5.848], [0.786, 3.022, 9.818], [4.964, 9.688, 5.908], [10.241, 6.297, 6.704], [1.336, 2.779, 5.805], [5.616, 2.077, 11.971], [3.77, 4.409, 11.498], [7.191, 2.135, 11.932], [1.446, 8.882, 14.063], [10.052, 0.301, 11.127], [3.746, 5.755, 12.292], [9.169, 4.76, 10.236], [2.011, 4.146, 6.438], [8.843, 10.373, 12.008], [1.316, 8.785, 7.935], [4.153, 4.334, 8.39], [2.609, 3.263, 11.806], [5.995, 3.208, 6.38], [0.04, 7.7, 5.926], [4.352, 5.691, 7.53], [10.183, 6.29, 14.634], [0.359, 9.434, 10.671], [7.597, 3.036, 6.275], [9.241, 5.176, 6.036], [3.175, 10.13, 9.562], [1.07, 2.922, 11.403], [8.742, 5.59, 14.365], [9.753, 3.099, 7.746], [3.941, 5.42, 17.073], [5.626, 4.54, 5.516], [3.855, 8.33, 7.83], [4.02, 8.399, 6.2], [4.667, 7.1, 5.464], [5.421, 1.825, 5.776], [1.115, 1.322, 7.956], [5.692, 9.329, 10.013], [2.792, 3.655, 7.791], [5.012, 0.698, 8.126], [2.661, 8.774, 8.852], [3.067, 4.83, 5.396], [5.146, 3.655, 11.953], [8.626, 5.834, 9.091], [5.799, 8.362, 17.657], [2.217, 3.368, 18.603], [2.285, 2.036, 22.603], [5.892, 5.542, 18.938], [3.97, 9.622, 18.389], [2.641, 0.608, 18.67], [7.535, 8.434, 22.176], [2.283, 5.848, 21.081], [0.534, 8.435, 22.179], [0.535, 3.183, 22.178], [7.535, 6.961, 20.788], [9.484, 8.717, 18.446], [0.534, 9.685, 20.594], [1.588, 7.886, 15.34], [0.535, 1.712, 20.788], [5.786, 7.289, 22.602], [0.535, 4.435, 20.596], [4.178, 4.15, 18.517], [9.282, 9.728, 22.549], [0.65, 3.461, 16.584], [7.999, 8.779, 16.271], [0.516, 6.272, 17.072], [9.284, 2.036, 22.602], [2.347, 8.498, 18.197], [4.035, 8.434, 22.179], [7.534, 1.711, 20.788], [4.235, 0.248, 14.701], [5.784, 5.847, 21.08], [4.214, 2.603, 17.226], [5.96, 2.994, 19.038], [8.765, 4.108, 14.996], [7.371, 6.308, 14.893], [2.284, 7.287, 22.604], [9.279, 5.725, 18.992], [5.783, 0.598, 21.078], [9.284, 7.287, 22.604], [5.777, 0.191, 19.008], [7.878, 0.592, 17.535], [4.032, 4.433, 20.597], [9.261, 2.66, 16.352], [7.534, 9.684, 20.592], [0.691, 7.634, 18.656], [4.032, 9.684, 20.595], [2.781, 1.574, 15.288], [2.282, 9.729, 22.552], [2.284, 0.598, 21.079], [0.535, 6.962, 20.789], [9.284, 0.599, 21.077], [5.784, 2.038, 22.603], [5.784, 4.479, 22.554], [4.674, 0.112, 16.699], [9.287, 3.255, 18.342], [7.534, 3.183, 22.179], [4.035, 1.711, 20.789], [4.544, 6.903, 15.021], [4.034, 6.96, 20.792], [7.532, 4.434, 20.595], [2.281, 4.478, 22.555], [7.51, 4.377, 18.586], [9.285, 5.848, 21.079], [7.538, 9.303, 18.306], [2.854, 9.64, 13.916], [0.105, 9.696, 14.353], [9.424, 10.191, 15.85], [5.976, 1.655, 17.564], [9.284, 4.477, 22.552], [0.143, 0.959, 16.82], [0.521, 4.499, 18.383], [5.785, 9.729, 22.551], [2.072, 1.9, 17.11], [6.208, 7.89, 15.659], [4.034, 3.183, 22.18], [6.079, 7.712, 9.202], [8.149, 1.118, 13.136], [8.617, 1.226, 15.013], [2.246, 5.402, 15.097], [6.57, 4.095, 15.262], [3.533, 2.974, 14.106], [3.925, 7.869, 12.76], [4.716, 4.319, 14.761], [8.051, 2.992, 10.599], [5.305, 5.259, 13.236], [1.913, 5.934, 19.079], [7.644, 8.752, 11.082]]}, "structure_after_r2SCAN": {"cell_angstrom": [10.5, 10.5, 28.0], "elements": "O O O O O Si O Si O O O O Si O Si O Si O Si O O O O Si O Si Si Si O Si O O O Si O Si Si O Si Si O O Si O O Si O Si O O O O O O O Si Si O O O O Si O O O O O O Si O O Si O O O O Hf O Hf Hf Hf Hf O O O O O O O Hf O O O O O O Hf O Hf Hf O O O O O O Hf O O O O Hf O Hf O O O Hf O Hf O O O O Hf O O O O O Hf Hf Hf O O Hf Hf O O Hf O Hf Hf Hf Li Li O O Li Li Na O Li Li O Na", "tags": "111010001010100110011111111010010001111111010010001100111010000001000010112111222221212221211121221211112122112121212222221122122212111112112112111111111111", "positions_angstrom": [[5.022, 1.234, 10.717], [2.324, 7.724, 10.058], [6.153, 9.353, 14.513], [7.817, 4.798, 8.162], [0.353, 4.162, 12.121], [1.522, 1.25, 6.411], [5.402, 3.393, 7.905], [4.64, 0.647, 6.542], [5.287, 1.501, 13.385], [2.52, 8.545, 5.591], [4.007, 4.678, 9.905], [1.077, 5.396, 6.892], [4.801, 0.036, 9.623], [9.558, 6.74, 8.123], [8.636, 4.002, 7.006], [9.606, 1.064, 9.71], [1.136, 8.024, 11.138], [3.071, 0.876, 6.297], [10.462, 2.067, 8.764], [1.742, 8.063, 12.631], [0.111, 6.77, 11.15], [7.607, 6.844, 9.782], [7.642, 3.256, 16.831], [9.924, 5.389, 11.627], [0.632, 1.456, 11.824], [1.468, 6.398, 15.496], [4.326, 5.54, 15.445], [1.106, 8.886, 6.308], [8.857, 5.653, 12.819], [4.436, 5.568, 5.91], [0.708, 10.421, 5.848], [0.776, 3.044, 9.8], [4.964, 9.688, 5.908], [10.241, 6.297, 6.704], [1.336, 2.779, 5.805], [5.794, 2.034, 11.912], [3.864, 4.366, 11.482], [7.366, 2.146, 11.834], [1.828, 8.903, 14.018], [10.146, 0.297, 11.144], [3.917, 5.681, 12.329], [9.212, 4.821, 10.267], [2.011, 4.146, 6.438], [8.952, 10.332, 12.031], [1.316, 8.785, 7.935], [4.153, 4.334, 8.39], [2.689, 3.238, 11.708], [5.995, 3.208, 6.38], [0.04, 7.7, 5.926], [4.352, 5.691, 7.53], [10.625, 6.276, 14.596], [0.505, 9.456, 10.712], [7.597, 3.036, 6.275], [9.241, 5.176, 6.036], [3.184, 10.131, 9.564], [1.135, 2.938, 11.369], [9.158, 5.599, 14.436], [9.753, 3.099, 7.746], [4.441, 5.476, 17.05], [5.626, 4.54, 5.516], [3.855, 8.33, 7.83], [4.02, 8.399, 6.2], [4.667, 7.1, 5.464], [5.421, 1.825, 5.776], [1.115, 1.322, 7.956], [5.683, 9.266, 9.98], [2.792, 3.655, 7.791], [5.012, 0.698, 8.126], [2.661, 8.774, 8.852], [3.067, 4.83, 5.396], [5.242, 3.582, 11.889], [8.626, 5.834, 9.091], [6.248, 8.41, 17.673], [2.698, 3.4, 18.617], [2.786, 2.072, 22.601], [6.384, 5.595, 18.939], [4.451, 9.643, 18.402], [3.114, 0.638, 18.708], [8.036, 8.469, 22.174], [2.784, 5.883, 21.079], [1.035, 8.47, 22.177], [1.036, 3.219, 22.176], [8.036, 6.996, 20.786], [9.968, 8.783, 18.411], [1.035, 9.721, 20.592], [1.989, 7.915, 15.299], [1.036, 1.748, 20.787], [6.286, 7.324, 22.6], [1.036, 4.471, 20.594], [4.637, 4.206, 18.505], [9.783, 9.763, 22.548], [1.122, 3.472, 16.602], [8.436, 8.825, 16.28], [0.983, 6.3, 17.054], [9.784, 2.072, 22.6], [2.814, 8.535, 18.186], [4.536, 8.469, 22.178], [8.034, 1.746, 20.786], [4.626, 0.201, 14.701], [6.285, 5.883, 21.078], [4.674, 2.662, 17.218], [6.431, 3.04, 19.035], [9.245, 4.097, 14.995], [7.857, 6.285, 15.141], [2.785, 7.322, 22.603], [9.792, 5.783, 18.998], [6.284, 0.634, 21.076], [9.785, 7.322, 22.602], [6.262, 0.235, 19.005], [8.356, 0.643, 17.541], [4.533, 4.469, 20.595], [9.717, 2.673, 16.361], [8.035, 9.72, 20.59], [1.157, 7.669, 18.646], [4.533, 9.719, 20.593], [3.208, 1.547, 15.333], [2.783, 9.764, 22.551], [2.784, 0.634, 21.077], [1.036, 6.997, 20.787], [9.785, 0.634, 21.075], [6.285, 2.073, 22.601], [6.284, 4.515, 22.553], [5.096, 0.148, 16.716], [9.755, 3.31, 18.344], [8.035, 3.218, 22.177], [4.535, 1.747, 20.788], [4.998, 6.946, 14.972], [4.535, 6.996, 20.79], [8.033, 4.47, 20.593], [2.782, 4.514, 22.553], [7.977, 4.414, 18.581], [9.786, 5.883, 21.078], [8.012, 9.357, 18.3], [3.259, 9.617, 13.843], [0.525, 9.765, 14.323], [9.865, 10.226, 15.845], [6.424, 1.701, 17.564], [9.785, 4.512, 22.55], [0.596, 0.977, 16.821], [1.006, 4.534, 18.375], [6.286, 9.764, 22.55], [2.518, 1.91, 17.148], [6.654, 7.914, 15.699], [4.535, 3.218, 22.178], [6.01, 7.613, 9.229], [8.318, 1.136, 13.149], [9.04, 1.25, 15.019], [2.703, 5.434, 15.104], [6.999, 4.222, 15.317], [4.001, 2.942, 14.238], [4.243, 7.807, 12.686], [5.161, 4.351, 14.742], [8.186, 3.062, 10.535], [5.563, 5.11, 13.088], [2.408, 5.966, 19.069], [7.728, 8.853, 10.888]]}, "run_times": ["melt and quench of 2 cells with the learned potential PET-MAD, 64 runs (156 atoms): 2,222 to 4,991 s each on 4 vCPUs (AMD EPYC, Intel Xeon).", "r²SCAN relaxation, 127 runs (156 atoms): 95 to 758 s each on 16 vCPUs (AMD EPYC, Intel Xeon).", "HSE06 single point, 4 runs (156 atoms): 324 to 595 s each on 16 vCPUs (AMD EPYC, Intel Xeon)."]}